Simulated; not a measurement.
{"formula": "FeMo2O8(O2)", "space_group": "P-1", "property": "Bader charges", "method": {"name": "r²SCAN+rVV10, with Bader's analysis of the density", "program": "our DFT code", "known_error": "In our tests on over 100 crystals, our DFT code's and VASP's mean charges of an element differed by 0.01 e in the median, and by about 0.3 e at most, in perchlorates, where our DFT code's match a calculation with all the electrons."}, "notes": ["Sites are numbered by element in the order of the structure's list, and are given only where an element's atoms differ by 0.05 e or more.", "A Bader charge is not an oxidation state: in a salt it's usually smaller, and in an alloy it also counts how the atoms share the space.", "Our own script averages the atoms' charges, and gives any maximum of the density on a bond between two like atoms of a non-metal or metalloid to those atoms.", "The remaining notes are on the crystal's structure and ground state.", "Without a U, the gap in r²SCAN+rVV10 of a compound with moments on an open d shell can be several times too narrow.", "r²SCAN+rVV10 can choose the wrong magnetic order, or give one to a crystal that really has none."], "caution": "The crystal's structure or ground state is in some doubt; see the notes after the results.", "structure": {"cell": {"a": 7.199, "b": 7.52, "c": 6.758, "alpha": 72.38, "beta": 88.1, "gamma": 84.8}, "sites": [["Fe", "2i", 0.0518, 0.1534, 0.0946], ["Mo", "2i", 0.0789, 0.2657, 0.5487], ["Mo", "2i", 0.2776, 0.5305, 0.7901], ["O", "2i", 0.026, 0.106, 0.814], ["O", "2i", 0.0148, 0.498, 0.3152], ["O", "2i", 0.1738, 0.7055, 0.9073], ["O", "2i", 0.1323, 0.1251, 0.386], ["O", "2i", 0.1917, 0.6883, 0.5166], ["O", "2i", 0.2376, 0.3155, 0.9932], ["O", "2i", 0.2909, 0.3368, 0.6062], ["O", "2i", 0.3761, 0.9314, 1.1678], ["O", "2i", 0.4991, 0.9911, 0.7887], ["O", "2i", 0.5082, 0.5525, 0.7746]], "relaxed_in": "r²SCAN+rVV10", "starting_structure": "a calculated one from the Alexandria database"}, "values": {"mean_charges_e": {"Fe": 1.89, "Mo": 2.81, "O": -0.75}, "charges_of_unlike_sites_e": {"O1": -1.13, "O2": -0.87, "O3": -1.01, "O4": -0.96, "O5": -0.87, "O6": -1.0, "O7": -0.91, "O8": -0.03, "O9": 0.03, "O10": -0.76}, "mean_basin_volumes_Å3": {"Fe": 8.3, "Mo": 9.2, "O": 14.5}}, "ground_state": {"method": "r²SCAN+rVV10", "program": "our DFT code", "energy_above_hull_meV_per_atom": 155, "magnetic_order": "antiferromagnetic"}, "notes_on_the_results": {"notes": ["The remaining notes are on the crystal's structure and ground state.", "The crystal's relaxation moved far from the starting structure."]}, "run_times": {"this_property": ["Our DFT code, r²SCAN+rVV10 single point with Bader charges (52 atoms, 72 k-points, spin-polarised): 2.1 min on 16 vCPUs (AMD EPYC)."]}}